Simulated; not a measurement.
{"formula": "ScTi3Ni4", "space_group": "R-3m", "property": "optical response and colour of a metal", "method": {"name": "r²SCAN", "program": "dft", "known_error": "In our tests on 21 metals, its reflectance near 633 nm missed the measured one by 4 percentage points in the median, but by 19 to 28 in copper, TiN and AuAl₂, and in an earlier test by 38 in VN."}, "notes": ["The spectrum is that of independent particles, without local fields or spin–orbit coupling. The free electrons' damping isn't calculated, but taken as 0.1 eV. The transitions between bands are smeared by 0.1 eV, and their lifetimes, which would smooth peaks and dips, are left out.", "A reflectance is a flat surface's at normal incidence, and the colour is that of its mirror reflection in daylight. They and ε are means over polarisations. The film is free-standing and has that mean ε, and the sunlight is AM1.5G. The sphere is far smaller than the wavelength, and a value for a range is a mean over photon energy. The dip is the lowest clear local minimum from 390 to 750 nm, and its place is only rough.", "These are the figures of the magnetic order that is given, and can change much with that order. The plasma energy and colour can be far off if the moments are false.", "The lowest plasmon is taken as the first energy at which ε₁ rises through zero with an ε₂ under 2, or under 5 if that zero is sharp. The strongest peak of energy loss can lie far higher. Over 8 eV ε₁ often grazes zero, so the plasmon can be many eV wide, and another zero could have counted. Its energy hasn't been tested against measurement."], "caution": "The crystal's structure or ground state is in some doubt; see the notes after the results.", "values": {"unscreened_plasma_energy_of_free_electrons_eV": 2.87, "least_unscreened_plasma_energy_over_polarisations_eV": 2.29, "polarisation_of_plasmon_and_onset": "across c", "lowest_plasmon_eV": 14.77, "interband_onset_eV": null, "reflectance_percent": {"450 nm": 47, "550 nm": 44, "633 nm": 44, "650 nm": 46}, "permittivity_at_633_nm": {"ε1": 2.2, "ε2": 13}, "dip_in_reflectance": {"wavelength_nm": 600, "reflectance_percent": 42}, "interband_ε2": {"0.5 eV": 85, "0.75 eV": 55, "1 eV": 41, "1.25 eV": 28, "1.5 eV": 20, "2 eV": 13, "3 eV": 19, "5 eV": 11}, "colour_CIELAB": {"L*": 72, "a*": 1, "b*": -3, "C*": 4}, "sunlight_absorbed_by_an_opaque_piece_percent": 44, "daylight_through_a_10_nm_film_percent": 30, "width_of_hyperbolic_range_eV": 0.0, "absorption_of_a_small_sphere_in_water_um2_per_um3": {"400 to 700 nm": 13, "700 to 1350 nm": 6.1}, "mean_interband_ε2_from_800_to_2500_nm": 43}, "structure": {"cell": {"a": 4.207, "c": 22.13}, "sites": [["Sc", "3a", 0, 0, 0], ["Ti", "3b", 0, 0, 0.5], ["Ti", "6c", 0, 0, 0.2498], ["Ni", "6c", 0, 0, 0.1309], ["Ni", "6c", 0, 0, 0.3935]], "relaxed_in": "r²SCAN", "starting_structure": "a calculated one from the Alexandria database"}, "ground_state": {"method": "r²SCAN", "program": "dft", "energy_above_hull_meV_per_atom": 51, "magnetic_order": "ferromagnetic", "kind_of_order_is_decided_in_this_method": false}, "notes_on_the_results": {"notes": ["The free electrons' plasma energy is 2.87 eV (3.1 across c and 2.3 along c). The plasmon is given for light polarised across c, where the crystal conducts best. That polarisation's ε₁ first rises through zero at 1.90 eV, but with an ε₂ of 13 that is too damped to count as a plasmon. The lowest zero that is sharp, or has little loss, is the plasmon at 14.77 eV.", "Up to 8 eV, the mean ε₂ of the transitions between bands has a local peak of 20 at 3.2 eV. For light polarised across c, the ε₂ of the transitions between bands is already over 1 at 0.3 eV, the lowest energy that is looked at, so no onset is given. A clear window, in which it stays under 1 just above the plasmon, is looked for only where the plasmon lies under 5 eV.", "Between 0.5 and 5 eV, a small sphere of it in water absorbs with its most prominent peak at 1.95 eV, where its cross-section for each volume is 13 μm² per μm³ and ε is 1.1 + 13i for the polarisation that absorbs most. By 5 eV that cross-section has risen further, to 49. The sphere's plasmon needs ε₁ near −3.5 and a small ε₂.", "From 0.3 eV, the lowest energy that is looked at, to 0.70 eV, ε₁ is negative for one polarisation and positive for another, and that is the widest of several such stretches. But to count as hyperbolic it has to be larger in size than ε₂ in both, and no such range is 0.05 eV wide. Within that stretch it comes nearest at 0.47 eV, where ε is −36 + 106i across c and 22 + 81i along c.", "The remaining notes are on the crystal's structure and ground state.", "The magnetic order is undecided, since the lowest states are too close to rank with confidence. DFT often gives a metal weak moments that the real one lacks, so this one's may not be real."]}, "run_times": {"this_property": ["r²SCAN single point with independent-particle optics (8 atoms, 864 k-points, 137 bands, k·p interpolation between the k-points, spin-polarised): 54 s on 16 vCPUs (AMD EPYC)."]}}